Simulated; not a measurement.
{"formula": "Tl3NpS3", "space_group": "P2_1/m", "property": "orbital make-up of the electronic states", "method": {"name": "r²SCAN+rVV10, with Löwdin's projections of the states", "program": "our DFT code", "known_error": "In our tests on 61 crystals, our DFT code and VASP agreed within 0.05 eV on a centre and 1 point on a share nine times in ten, but another choice of orbitals often changes a share by 10 to 60% of itself, and typically moves a centre by 0.1 eV, or by 0.3 for an early metal's d and 0.7 for a metal's p."}, "notes": ["Our DFT code projects the states on free atoms' orbitals, made orthogonal by Löwdin's method, and our own script averages over energy, so counts and shares are approximate.", "A shell's centre is the mean energy of the middle 80% of its filled states, over all its element's atoms, and its marks are the means around their 10% and 90% points. Its count includes its share of the bonds, so a formally empty shell has one too.", "Energies are from the Fermi level, and states are counted down to −12 eV, or −17 for Tl 6s, Tl 6p, Np 6d and S 3p. A shell may have gaps between its marks, so its centre is a mean and needn't be a level. Weight in a distant band can pull a mark far out, and the centre too.", "In reality the 5f states of Np are much changed by spin–orbit coupling and by correlation, which are left out, so their figures are only a rough guide.", "Densities of states are of both spins, and are converged to about 5%, except beside narrow peaks and in dips. Those at the Fermi level are averaged over about 0.1 eV, so beside a steep edge they take in its tail.", "The rest of the states lies in shells that aren't named, such as most elements' outer s, or in no orbital, as between the atoms. Most metals' empty p shells aren't projected on, so their neighbours' counts and shares take in part of that weight.", "The d shell of Np is wide enough to take in part of the neighbours' states, so its weight in the filled states and at the Fermi level can be too high.", "These states are calculated without spin–orbit coupling, which would split Tl 6p.", "The remaining notes are on the crystal's structure and ground state.", "A partly filled 5f shell has several states in r²SCAN, and a calculation can end in one that is up to 0.1 eV per atom above the lowest, with another gap and another ranking of the magnetic orders.", "The ground state's moments on neptunium are the spins alone, without the orbital moments that spin–orbit coupling brings. The real moments on neptunium, and their order, may be quite different, or they may vanish.", "r²SCAN puts the filled 5f levels of neptunium too high and the empty ones too low, which can close a gap.", "r²SCAN+rVV10 can give a metal moments that are too large, or that the real one lacks, and can choose the wrong order."], "caution": "The crystal's structure or ground state is in some doubt; see the notes after the results.", "values": {"filled_shells": {"Tl 6s": {"electrons_per_atom": 1.8, "centre_eV": -5.93, "lower_mark_eV": -7.6, "upper_mark_eV": -2.6}, "Tl 6p": {"electrons_per_atom": 1.0, "centre_eV": null, "lower_mark_eV": null, "upper_mark_eV": -2.2}, "Np 6d": {"electrons_per_atom": 2.0, "centre_eV": null, "lower_mark_eV": null, "upper_mark_eV": -2.6}, "Np 5f": {"electrons_per_atom": 4.1, "centre_eV": -1.09, "lower_mark_eV": -2.7, "upper_mark_eV": -0.4}, "S 3p": {"electrons_per_atom": 4.5, "centre_eV": -3.67, "lower_mark_eV": -6.0, "upper_mark_eV": -2.6}}, "states_at_the_fermi_level_per_eV_per_atom": 0.15, "mean_states_per_eV_per_atom_in_ranges_from_the_fermi_level": {"−1.5 to 0 eV": 0.38, "−0.3 to 0 eV": 0.15, "0 to 0.3 eV": 0.25, "0 to 1.5 eV": 0.7}, "shares_at_the_fermi_level_percent": {"Tl 6p": 48, "Np 5f": 29, "S 3p": 8, "Np 6d": 4, "Tl 6s": 4, "the rest": 7}, "states_at_the_fermi_level_per_eV_per_atom_of_its_element": {"Tl 6s": 0.013, "Tl 6p": 0.17, "Np 6d": 0.039, "Np 5f": 0.29, "S 3p": 0.027}}, "structure": {"cell": {"a": 8.48, "b": 4.108, "c": 11.733, "beta": 95.79}, "sites": [["Tl", "2e", 0.1106, 0.25, 0.3507], ["Tl", "2e", 0.1692, 0.25, 0.8608], ["Tl", "2e", 0.6669, 0.25, 0.8843], ["Np", "2e", 0.6162, 0.25, 0.3801], ["S", "2e", 0.1634, 0.25, 0.6058], ["S", "2e", 0.606, 0.25, 0.618], ["S", "2e", 0.5844, 0.25, 0.1443]], "relaxed_in": "r²SCAN+rVV10", "starting_structure": "a calculated one from the Alexandria database"}, "ground_state": {"method": "r²SCAN+rVV10", "program": "our DFT code", "energy_above_hull_meV_per_atom": 36, "magnetic_order": "antiferromagnetic", "kind_of_order_is_decided_in_this_method": false}, "notes_on_the_results": {"notes": ["Part of Tl 6p lies far down, among the s bands, which pull its lower mark down to −13.1 eV, and can pull its centre too, which comes out at −5.07 eV, so neither is given as a value.", "Part of Np 6d lies far down, among the s bands, which pull its lower mark down to −13.8 eV, and can pull its centre too, which comes out at −5.58 eV, so neither is given as a value.", "Within 1.5 eV of the Fermi level the density of states, per eV and atom and averaged over about 0.1 eV, is highest (1.10) at the upper end of that range. Within 1.5 eV of the Fermi level it is lowest (0.14) at −0.10 eV.", "The remaining notes are on the crystal's structure and ground state.", "The magnetic order is undecided, since the lowest states are too close to rank with confidence.", "The magnetic order is in doubt, since the runs that ranked the orders may have filled the orbitals differently.", "An earlier run with moments ended about 11 meV per atom below the ground state that is given, in a state of the electrons that the final runs didn't find again. So the crystal's energy is probably too high by about that, and the differences between its magnetic orders are in doubt.", "Spin–orbit coupling takes the ground state's density of states at the Fermi level from 0.15 to 0.21 per eV per atom."]}, "run_times": {"this_property": ["Our DFT code, r²SCAN+rVV10 single point with density of states (28 atoms, 81 k-points, 384-point k-mesh for the density of states, spin-polarised): 8.6 min on 16 vCPUs (Intel Xeon)."]}}